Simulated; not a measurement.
{"property": "adsorption energy", "adsorbate": "H", "adsorbate_name": "hydrogen atom", "adsorbate_formula": "H", "surface": "bare Pd(111)", "series": ["Adsorption of single atoms on bare Pd(111), changing the element", "Adsorption of H on the close-packed faces of bare metals, changing the metal"], "definition": "The energy of the slab with one adsorbate, less those of the relaxed clean slab and the free adsorbate, so that a negative one means binding. It has no zero-point, thermal or spin–orbit term.", "method": "Plane-wave PAW DFT, with a dipole correction and Gaussian smearing of 0.2 eV, extrapolated to none. r²SCAN+rVV10 relaxed the slabs at a cutoff of 570 eV with a shifted 2×2 mesh, and their energies are single points with a shifted 3×3 mesh. rev-vdW-DF2, vdW-DF2 and RPBE each relaxed the lowest structure and its references again, with no search of its own (so a looser form may be lower in it) and with the slab scaled to its own lattice, at 510 eV (570 for vdW-DF2). The free adsorbate is in a box, at Γ with 0.01 eV of smearing. The DFT code's cutoffs are the middle of a smooth edge, and its single points have its search for lower electronic states. The slab's runs have no spin, though r²SCAN+rVV10 would lower the clean one's free energy at this smearing by 0.43 eV by making it magnetic, which is probably an artefact.", "slab": "The slab was cut from the bulk crystal, with 4 atomic layers. The lowest 2 are held at the bulk's places. Its cell has 64 Pd, and one adsorbate on one side, which is 0.95 per nm².", "search": "The learned potential PET-MAD with D3 and another learned potential proposed poses from 128 starts and 8 further moves. DFT took a few steps in 4 trials, and went on to relax 3. The search didn't look for reactions with the surface or for sites beneath it, which may lie lower. Starts were put in contact, so a barrier may lie between the gas and a structure here.", "known_errors": "Against 21 measured energies of atoms, CH₃, CO and NO on late transition metals, most at a higher coverage than ours, r²SCAN+rVV10 failed our check. It missed them by 0.55 eV on average (23% of their mean), always binding too strongly, and changes between like cases by 0.14 eV (38%). The other methods' errors in the energies were 20% in rev-vdW-DF2, 8% in vdW-DF2 and 8% in RPBE. For CO and NO alone r²SCAN+rVV10's error was 51%, and it put CO on another site on 4 of 5 metals where it is measured on top. Against the RPA on its own structures, on Cu, Ru, Mo and TiN, r²SCAN+rVV10 bound molecules more strongly by 0.42 eV on average (44%, in 38 cases), and atoms and radicals by 0.45 eV (12%, in 17). rev-vdW-DF2 did so by 21% and 13%. In 70 random cases, two searches that were at least as thorough as this one differed by over 0.05 eV in five (by up to 1.2 eV, or about 50%), and in a sixth only one of them found a minimum with the molecule whole. So a lower structure is missed in a few per cent or more. In 25 cases, 1.3 to 2 times the area moved the energy by 0.02 eV on average (1%), and 0.19 at most. On ten metallic faces two more held layers moved CO's and O's energies by 0.06 eV on average (2%), and by 0.13 at most.", "adsorption_energy_eV": {"r²SCAN+rVV10": -3.03, "rev-vdW-DF2": -3.01, "vdW-DF2": -2.72, "RPBE": -2.73}, "agreement": "The 4 functionals agree on the sign. They span 0.31 eV, or 10% of r²SCAN+rVV10's value.", "the_same_from_half_of_H2_eV": {"r²SCAN+rVV10": -0.7, "rev-vdW-DF2": -0.58, "vdW-DF2": -0.28, "RPBE": -0.44}, "in_r²SCAN+rVV10": {"geometry": {"about": "A bond here is a distance within 0.4 Å of the sum of two covalent radii, or 0.3 Å with H.", "binding": "It is bonded to 3 Pd of the surface, in a hollow with no atom of the next layer beneath it.", "bonds_to_the_surface": {"adsorbate H to surface Pd": {"ang": [1.79, 1.8, 1.8], "bond_index_ICOBI": [0.26, 0.25, 0.25]}}, "height_of_its_lowest_H_over_the_outermost_Pd_ang": 0.81, "largest_move_in_the_slab_but_for_H_ang": {"Pd": 0.05}, "shortest_distance_to_its_periodic_images_ang": 11.0}, "parts_of_the_energy_eV": {"straining_the_slab": 0.02, "joining_the_two_in_those_shapes": -3.05}, "rVV10's_term_within_the_whole_eV": -0.04, "bader_charges_e": {"net_on_the_adsorbate's_atoms": -0.11, "at_its_closest_bonds_before_and_after": {"surface Pd": [-0.03, 0.01]}}, "work_function_clean_and_covered_eV": [5.33, 5.34], "d_band_centre_of_the_clean_site_from_the_fermi_level_eV": {"Pd": -1.82}, "moments_muB": {"free_adsorbate": 1.0, "clean_slab": 0.0, "slab_with_the_adsorbate": 0.0, "of_which_on_the_adsorbate_by_hirshfeld": 0.0}, "vibrations": {"about": "Harmonic and unscaled. The slab is fixed. Modes against the surface are rough, and those under 100 cm⁻¹ aren't listed.", "adsorbed_per_cm": [978, 869, 816], "change_of_zero_point_energy_on_adsorption_eV": 0.17}, "other_relaxed_structures": [{"binding": "It is bonded to 3 Pd of the surface, in a hollow with an atom of the next layer beneath it.", "closest_bonds": ["adsorbate H to surface Pd, 1.78 Å", "adsorbate H to surface Pd, 1.80 Å"], "energy_from_the_same_zero_eV": -2.97}], "structure": {"about": "In Å, from the slab's nearest atom, with z along the outward normal.", "cell_ang": [[11.004, 0.0, 0.0], [-5.502, 9.529, 0.0], [0.0, 0.0, 24.0]], "adsorbate": ["H 1.39 -0.80 0.78"], "nearest_atoms_of_the_slab": ["Pd 0.00 0.00 0.00", "Pd 2.81 -0.01 0.00", "Pd 1.41 -2.43 0.00", "Pd 1.40 2.38 -0.04", "Pd -1.36 -2.41 -0.04", "Pd 4.17 -2.41 -0.03", "Pd 1.40 0.78 -2.28", "Pd 0.02 -1.60 -2.28", "Pd 2.77 -1.60 -2.28", "Pd -1.35 2.37 -0.03"]}}, "as_the_other_functionals_relaxed_it": {"rev-vdW-DF2": {"lattice_longer_by_percent": 0.6, "bond_from_its_H_to_Pd_ang": 1.8}, "vdW-DF2": {"lattice_longer_by_percent": 5.1, "bond_from_its_H_to_Pd_ang": 1.82}, "RPBE": {"lattice_longer_by_percent": 2.3, "bond_from_its_H_to_Pd_ang": 1.81}}, "orbital_levels_from_the_vacuum_eV": {"about": "An empty level within 1.2 eV of the vacuum is left out.", "r²SCAN+rVV10": {"free_adsorbate": {"highest_filled": -7.98}}}, "runs_below": "They are those on the slab with its adsorbate, and any that ran out of memory. The references' had like inputs, and are left out with their warnings. The first steps were stopped after six on purpose, which the DFT code can call a failure.", "run_times": ["relaxations with a learned potential, and not DFT (65 atoms): 4 s on one shared H100.", "search for poses with the learned potential PET-MAD-S 1.6.0 and D3 (65 atoms): 296 s on 16 vCPUs (AMD EPYC).", "r²SCAN+rVV10 first steps from several poses in the DFT code (65 atoms): 692 s on 8 vCPUs (AMD EPYC).", "r²SCAN+rVV10 relaxation (65 atoms): 137 s on 8 vCPUs (AMD EPYC).", "r²SCAN+rVV10 forces at displaced structures, for vibrations, in the DFT code (65 atoms): 417 s on 8 vCPUs (AMD EPYC).", "r²SCAN+rVV10 single point, 2 runs (65 atoms): 303 to 897 s each on 8 vCPUs (AMD EPYC).", "rev-vdW-DF2 relaxation (65 atoms): 107 s on 8 vCPUs (Intel Xeon).", "rev-vdW-DF2 single point (65 atoms): 92 s on 8 vCPUs (AMD EPYC).", "vdW-DF2 relaxation (65 atoms): 133 s on 8 vCPUs (AMD EPYC).", "vdW-DF2 single point (65 atoms): 81 s on 8 vCPUs (AMD EPYC).", "RPBE relaxation (65 atoms): 88 s on 8 vCPUs (AMD EPYC).", "RPBE single point (65 atoms): 57 s on 8 vCPUs (AMD EPYC)."]}